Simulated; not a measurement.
{"series": "the passivants of one O vacancy (at O248, a vacancy of O) in a stack of amorphous Al₂O₃ on amorphous InGaZn₄O₇, by the passivant", "what_changes": "the passivant", "about": "These values are gathered from the members' own records, and the series may have further members that aren't given here. A pair of members is compared in the methods that have both. The methods disagree on it if two put it in opposite orders, each by more than any stated margin, and it's otherwise too close to tell if one is within that margin. Signs are counted likewise. A percentage is null where the mean size is within the margin. Agreement between methods doesn't show that they're right.", "quantities": [{"quantity": "the binding energy against the free atoms or radicals, in eV, with the Fermi level at mid-gap in amorphous InGaZn₄O₇", "methods_and_checks": ["Plane-wave PAW DFT, with waves that fade out about a cutoff of 510 eV and end at 561, the one k-point (¼, ¼, ¼) and 0.01 eV of Gaussian smearing. The meta-GGA r²SCAN and the screened hybrid HSE06 each relaxed all the atoms, at a fixed lattice. The learned potential PET-MAD proposed the forms. Each defect is in its lowest held charge, and a group such as OH is whole unless a note says otherwise. A layer's band edges are calculated apart, in the same functional on a k-mesh, and lined up by the potential at its inner atoms. They are the bulk material's, and lack a thin layer's confinement, though a monolayer's are those of the lone sheet. A crystal's have r²SCAN's shift from spin–orbit coupling, which nothing else has, and a glass's lie in the tails of its bands. Against 10 measured activation energies of H₂'s reaction with dangling bonds and of the H's loss, with zero-point terms, HSE06 was 0.35 eV off on average (16% of their size). That missed our marks, but beat predicting no change between like cases. The others' mean misses were: HISS 0.36 eV (17%), r²SCAN 0.39 eV (18%). At the Si and Ge of a channel, its barriers counted from H₂ in the gas were on average 0.33 eV too low (21%), and its energies to free an H atom 0.48 eV too high (18%). Some of the measured barriers count from H₂ dissolved in the oxide, which could move that first error by 0.1 eV (6%) either way. Those are all in Si, SiGe, SiC or SiO₂, and no other material's, passivant's or step's energy was checked. r²SCAN's anharmonic X–H stretches were on average 2.6% from 12 measured ones, some of them on free surfaces. That failed our check, as it did no better between like cases than predicting no change. Against 10 measured levels of dangling bonds at Si and SiC under SiO₂, HSE06 was 0.58 eV off on average (28% of the gap). That failed our check, as it did no better between like cases than predicting no change. On Si its +1/0 levels were on average 0.31 eV too low (28%), and its 0/−1 levels 0.13 eV too high (12%). On SiC those of a C adatom over a second-layer C, which may not be the measured centre, were 2.01 eV too high (62%). Against 46 measured levels of main-group defects in bulk crystals, placed in the middle of such stacks' channels, HSE06 gave a value for 43, and was 0.13 eV off on average (7% of the gap). That missed our marks, but beat predicting no change between like cases. Against 24 measured levels of transition metals placed likewise, HSE06 was 0.18 eV off on average (13% of the gap). That passed our check. Against 9 measured levels in insulators, which are less surely assigned, HSE06 gave a value for 7, and was 0.54 eV off on average (8% of the insulator's calculated gap), mostly too low. That missed our marks, but beat predicting no change between like cases. Against 36 measured valence offsets at insulators, HSE06 was 0.73 eV off on average (36% of their size), mostly too low. That missed our marks, but beat predicting no change between like cases. HSE06's isotropic hyperfine couplings were a median of 22% from 9 measured ones. That missed our marks, but beat predicting no change between like cases."], "members": [{"member": "2 F", "note": "At mid-gap HSE06 has the charge +2 when bare, and 0 with the passivant. Bare: In charge +1 and 0 the atoms ended in different forms in HSE06 and r²SCAN, so part of their difference is one of structure.", "HSE06": 6.61, "HISS": 6.77, "r²SCAN": 7.89}, {"member": "2 H", "note": "At mid-gap HSE06 has the charge +2 when bare, and +4 with the passivant. In HSE06's charge +4 the passivant has left the vacancy's neighbours, and bonds only to O143 and O77. That charge's energies and levels are those of the open vacancy with the passivant beside it. In HSE06's charge +3 the passivant has left the vacancy's neighbours, and bonds only to O112 and O77. That charge's energies and levels are those of the open vacancy with the passivant beside it. In HSE06's charge +2 the passivant has left the vacancy's neighbours, and bonds only to O112 and O77. That charge's energies and levels are those of the open vacancy with the passivant beside it. Bare: In charge 0 the atoms ended in different forms in HSE06 and r²SCAN, so part of their difference is one of structure. With the passivant: In charge +2 the atoms ended in different forms in HSE06 and r²SCAN, so part of their difference is one of structure.", "HSE06": 7.03, "HISS": 7.26, "r²SCAN": 6.41}, {"member": "F", "note": "At mid-gap HSE06 has the charge +2 when bare, and +1 with the passivant. Bare: In charge +1 and 0 the atoms ended in different forms in HSE06 and r²SCAN, so part of their difference is one of structure.", "HSE06": 4.29, "HISS": 4.38, "r²SCAN": 4.91}, {"member": "H", "note": "At mid-gap HSE06 has the charge +2 when bare, and +3 with the passivant. In HSE06's charge +3 the passivant has left the vacancy's neighbours, and bonds only to O222. That charge's energies and levels are those of the open vacancy with the passivant beside it. Bare: In charge 0 the atoms ended in different forms in HSE06 and r²SCAN, so part of their difference is one of structure. With the passivant: In HSE06's charge +3 the stack has rebonded well beyond the defect, and an atom over 5 Å away has moved by over 1 Å. Its energy and levels include that rearrangement."}, {"member": "N", "note": "At mid-gap HSE06 has the charge +2 when bare, and +2 with the passivant. In HSE06's charge +5 the passivant has left the vacancy's neighbours, and bonds only to O203 and O114. The vacancy has itself moved or spread, so that charge's energies and levels include a rearrangement, which the bare defect's may lack. Bare: In charge 0 the atoms ended in different forms in HSE06 and r²SCAN, so part of their difference is one of structure. With the passivant: In HSE06 these atoms have left their sites in the clean stack, by up to 3.2 Å: in charge +5, +4, +3, +2 and +1, Al185 and O203. The energies and levels of such a charge include that rearrangement. ", "HSE06": 2.27, "HISS": 2.04, "r²SCAN": 3.33}]}, {"quantity": "the energy that passivation takes up, in eV, with atoms exchanged with their elements and the Fermi level at mid-gap in amorphous InGaZn₄O₇", "methods_and_checks": ["Plane-wave PAW DFT, with waves that fade out about a cutoff of 510 eV and end at 561, the one k-point (¼, ¼, ¼) and 0.01 eV of Gaussian smearing. The meta-GGA r²SCAN and the screened hybrid HSE06 each relaxed all the atoms, at a fixed lattice. The learned potential PET-MAD proposed the forms. Each defect is in its lowest held charge, and a group such as OH is whole unless a note says otherwise. A layer's band edges are calculated apart, in the same functional on a k-mesh, and lined up by the potential at its inner atoms. They are the bulk material's, and lack a thin layer's confinement, though a monolayer's are those of the lone sheet. A crystal's have r²SCAN's shift from spin–orbit coupling, which nothing else has, and a glass's lie in the tails of its bands. Against 10 measured activation energies of H₂'s reaction with dangling bonds and of the H's loss, with zero-point terms, HSE06 was 0.35 eV off on average (16% of their size). That missed our marks, but beat predicting no change between like cases. The others' mean misses were: HISS 0.36 eV (17%), r²SCAN 0.39 eV (18%). At the Si and Ge of a channel, its barriers counted from H₂ in the gas were on average 0.33 eV too low (21%), and its energies to free an H atom 0.48 eV too high (18%). Some of the measured barriers count from H₂ dissolved in the oxide, which could move that first error by 0.1 eV (6%) either way. Those are all in Si, SiGe, SiC or SiO₂, and no other material's, passivant's or step's energy was checked. r²SCAN's anharmonic X–H stretches were on average 2.6% from 12 measured ones, some of them on free surfaces. That failed our check, as it did no better between like cases than predicting no change. Against 10 measured levels of dangling bonds at Si and SiC under SiO₂, HSE06 was 0.58 eV off on average (28% of the gap). That failed our check, as it did no better between like cases than predicting no change. On Si its +1/0 levels were on average 0.31 eV too low (28%), and its 0/−1 levels 0.13 eV too high (12%). On SiC those of a C adatom over a second-layer C, which may not be the measured centre, were 2.01 eV too high (62%). Against 46 measured levels of main-group defects in bulk crystals, placed in the middle of such stacks' channels, HSE06 gave a value for 43, and was 0.13 eV off on average (7% of the gap). That missed our marks, but beat predicting no change between like cases. Against 24 measured levels of transition metals placed likewise, HSE06 was 0.18 eV off on average (13% of the gap). That passed our check. Against 9 measured levels in insulators, which are less surely assigned, HSE06 gave a value for 7, and was 0.54 eV off on average (8% of the insulator's calculated gap), mostly too low. That missed our marks, but beat predicting no change between like cases. Against 36 measured valence offsets at insulators, HSE06 was 0.73 eV off on average (36% of their size), mostly too low. That missed our marks, but beat predicting no change between like cases. HSE06's isotropic hyperfine couplings were a median of 22% from 9 measured ones. That missed our marks, but beat predicting no change between like cases."], "members": [{"member": "2 F", "note": "At mid-gap HSE06 has the charge +2 when bare, and 0 with the passivant. Bare: In charge +1 and 0 the atoms ended in different forms in HSE06 and r²SCAN, so part of their difference is one of structure.", "HSE06": -5.06, "HISS": -5.48, "r²SCAN": -6.18}, {"member": "2 H", "note": "At mid-gap HSE06 has the charge +2 when bare, and +4 with the passivant. In HSE06's charge +4 the passivant has left the vacancy's neighbours, and bonds only to O143 and O77. That charge's energies and levels are those of the open vacancy with the passivant beside it. In HSE06's charge +3 the passivant has left the vacancy's neighbours, and bonds only to O112 and O77. That charge's energies and levels are those of the open vacancy with the passivant beside it. In HSE06's charge +2 the passivant has left the vacancy's neighbours, and bonds only to O112 and O77. That charge's energies and levels are those of the open vacancy with the passivant beside it. Bare: In charge 0 the atoms ended in different forms in HSE06 and r²SCAN, so part of their difference is one of structure. With the passivant: In charge +2 the atoms ended in different forms in HSE06 and r²SCAN, so part of their difference is one of structure.", "HSE06": -2.5, "HISS": -2.73, "r²SCAN": -1.74}, {"member": "F", "note": "At mid-gap HSE06 has the charge +2 when bare, and +1 with the passivant. Bare: In charge +1 and 0 the atoms ended in different forms in HSE06 and r²SCAN, so part of their difference is one of structure.", "HSE06": -3.52, "HISS": -3.73, "r²SCAN": -4.06}, {"member": "H", "note": "At mid-gap HSE06 has the charge +2 when bare, and +3 with the passivant. In HSE06's charge +3 the passivant has left the vacancy's neighbours, and bonds only to O222. That charge's energies and levels are those of the open vacancy with the passivant beside it. Bare: In charge 0 the atoms ended in different forms in HSE06 and r²SCAN, so part of their difference is one of structure. With the passivant: In HSE06's charge +3 the stack has rebonded well beyond the defect, and an atom over 5 Å away has moved by over 1 Å. Its energy and levels include that rearrangement."}, {"member": "N", "note": "At mid-gap HSE06 has the charge +2 when bare, and +2 with the passivant. In HSE06's charge +5 the passivant has left the vacancy's neighbours, and bonds only to O203 and O114. The vacancy has itself moved or spread, so that charge's energies and levels include a rearrangement, which the bare defect's may lack. Bare: In charge 0 the atoms ended in different forms in HSE06 and r²SCAN, so part of their difference is one of structure. With the passivant: In HSE06 these atoms have left their sites in the clean stack, by up to 3.2 Å: in charge +5, +4, +3, +2 and +1, Al185 and O203. The energies and levels of such a charge include that rearrangement. ", "HSE06": 2.63, "HISS": 2.65, "r²SCAN": 1.46}]}, {"quantity": "the level +4/+3 with the passivant, in eV over the valence edge of amorphous InGaZn₄O₇", "methods_and_checks": ["Plane-wave PAW DFT, with waves that fade out about a cutoff of 510 eV and end at 561, the one k-point (¼, ¼, ¼) and 0.01 eV of Gaussian smearing. The meta-GGA r²SCAN and the screened hybrid HSE06 each relaxed all the atoms, at a fixed lattice. The learned potential PET-MAD proposed the forms. Each defect is in its lowest held charge, and a group such as OH is whole unless a note says otherwise. A layer's band edges are calculated apart, in the same functional on a k-mesh, and lined up by the potential at its inner atoms. They are the bulk material's, and lack a thin layer's confinement, though a monolayer's are those of the lone sheet. A crystal's have r²SCAN's shift from spin–orbit coupling, which nothing else has, and a glass's lie in the tails of its bands. Against 10 measured activation energies of H₂'s reaction with dangling bonds and of the H's loss, with zero-point terms, HSE06 was 0.35 eV off on average (16% of their size). That missed our marks, but beat predicting no change between like cases. The others' mean misses were: HISS 0.36 eV (17%), r²SCAN 0.39 eV (18%). At the Si and Ge of a channel, its barriers counted from H₂ in the gas were on average 0.33 eV too low (21%), and its energies to free an H atom 0.48 eV too high (18%). Some of the measured barriers count from H₂ dissolved in the oxide, which could move that first error by 0.1 eV (6%) either way. Those are all in Si, SiGe, SiC or SiO₂, and no other material's, passivant's or step's energy was checked. r²SCAN's anharmonic X–H stretches were on average 2.6% from 12 measured ones, some of them on free surfaces. That failed our check, as it did no better between like cases than predicting no change. Against 10 measured levels of dangling bonds at Si and SiC under SiO₂, HSE06 was 0.58 eV off on average (28% of the gap). That failed our check, as it did no better between like cases than predicting no change. On Si its +1/0 levels were on average 0.31 eV too low (28%), and its 0/−1 levels 0.13 eV too high (12%). On SiC those of a C adatom over a second-layer C, which may not be the measured centre, were 2.01 eV too high (62%). Against 46 measured levels of main-group defects in bulk crystals, placed in the middle of such stacks' channels, HSE06 gave a value for 43, and was 0.13 eV off on average (7% of the gap). That missed our marks, but beat predicting no change between like cases. Against 24 measured levels of transition metals placed likewise, HSE06 was 0.18 eV off on average (13% of the gap). That passed our check. Against 9 measured levels in insulators, which are less surely assigned, HSE06 gave a value for 7, and was 0.54 eV off on average (8% of the insulator's calculated gap), mostly too low. That missed our marks, but beat predicting no change between like cases. Against 36 measured valence offsets at insulators, HSE06 was 0.73 eV off on average (36% of their size), mostly too low. That missed our marks, but beat predicting no change between like cases. HSE06's isotropic hyperfine couplings were a median of 22% from 9 measured ones. That missed our marks, but beat predicting no change between like cases."], "members": [{"member": "2 H", "note": "In HSE06 these two charges are never the lowest together. In HSE06's charge +4 the passivant has left the vacancy's neighbours, and bonds only to O143 and O77. That charge's energies and levels are those of the open vacancy with the passivant beside it. In HSE06's charge +3 the passivant has left the vacancy's neighbours, and bonds only to O112 and O77. That charge's energies and levels are those of the open vacancy with the passivant beside it. In HSE06's charge +2 the passivant has left the vacancy's neighbours, and bonds only to O112 and O77. That charge's energies and levels are those of the open vacancy with the passivant beside it. Bare: In charge 0 the atoms ended in different forms in HSE06 and r²SCAN, so part of their difference is one of structure. With the passivant: In charge +2 the atoms ended in different forms in HSE06 and r²SCAN, so part of their difference is one of structure.", "HSE06": 2.8, "HISS": 3.41, "TASK": 2.16}, {"member": "N", "note": "In HSE06 these two charges are never the lowest together. In HSE06's charge +5 the passivant has left the vacancy's neighbours, and bonds only to O203 and O114. The vacancy has itself moved or spread, so that charge's energies and levels include a rearrangement, which the bare defect's may lack. Bare: In charge 0 the atoms ended in different forms in HSE06 and r²SCAN, so part of their difference is one of structure. With the passivant: In HSE06 these atoms have left their sites in the clean stack, by up to 3.2 Å: in charge +5, +4, +3, +2 and +1, Al185 and O203. The energies and levels of such a charge include that rearrangement. ", "HSE06": 1.36, "HISS": 1.84, "TASK": 0.09, "r²SCAN": 0.28}], "agreement": {"margin": 0.05, "HISS against HSE06": {"on_each_member's_sign": {"agree": 2, "disagree": 0}, "on_each_pair's_order": {"agree": 1, "disagree": 0}, "mean_difference": 0.545, "mean_absolute_difference_as_percent_of_the_mean_size": 26.2, "mean_absolute_difference_in_changes_between_members_as_percent_of_their_mean_size": 9.0}, "TASK against HSE06": {"on_each_member's_sign": {"agree": 2, "disagree": 0}, "on_each_pair's_order": {"agree": 1, "disagree": 0}, "mean_difference": -0.955, "mean_absolute_difference_as_percent_of_the_mean_size": 45.9, "mean_absolute_difference_in_changes_between_members_as_percent_of_their_mean_size": 43.8}}}, {"quantity": "the level +3/+2 with the passivant, in eV over the valence edge of amorphous InGaZn₄O₇", "methods_and_checks": ["Plane-wave PAW DFT, with waves that fade out about a cutoff of 510 eV and end at 561, the one k-point (¼, ¼, ¼) and 0.01 eV of Gaussian smearing. The meta-GGA r²SCAN and the screened hybrid HSE06 each relaxed all the atoms, at a fixed lattice. The learned potential PET-MAD proposed the forms. Each defect is in its lowest held charge, and a group such as OH is whole unless a note says otherwise. A layer's band edges are calculated apart, in the same functional on a k-mesh, and lined up by the potential at its inner atoms. They are the bulk material's, and lack a thin layer's confinement, though a monolayer's are those of the lone sheet. A crystal's have r²SCAN's shift from spin–orbit coupling, which nothing else has, and a glass's lie in the tails of its bands. Against 10 measured activation energies of H₂'s reaction with dangling bonds and of the H's loss, with zero-point terms, HSE06 was 0.35 eV off on average (16% of their size). That missed our marks, but beat predicting no change between like cases. The others' mean misses were: HISS 0.36 eV (17%), r²SCAN 0.39 eV (18%). At the Si and Ge of a channel, its barriers counted from H₂ in the gas were on average 0.33 eV too low (21%), and its energies to free an H atom 0.48 eV too high (18%). Some of the measured barriers count from H₂ dissolved in the oxide, which could move that first error by 0.1 eV (6%) either way. Those are all in Si, SiGe, SiC or SiO₂, and no other material's, passivant's or step's energy was checked. r²SCAN's anharmonic X–H stretches were on average 2.6% from 12 measured ones, some of them on free surfaces. That failed our check, as it did no better between like cases than predicting no change. Against 10 measured levels of dangling bonds at Si and SiC under SiO₂, HSE06 was 0.58 eV off on average (28% of the gap). That failed our check, as it did no better between like cases than predicting no change. On Si its +1/0 levels were on average 0.31 eV too low (28%), and its 0/−1 levels 0.13 eV too high (12%). On SiC those of a C adatom over a second-layer C, which may not be the measured centre, were 2.01 eV too high (62%). Against 46 measured levels of main-group defects in bulk crystals, placed in the middle of such stacks' channels, HSE06 gave a value for 43, and was 0.13 eV off on average (7% of the gap). That missed our marks, but beat predicting no change between like cases. Against 24 measured levels of transition metals placed likewise, HSE06 was 0.18 eV off on average (13% of the gap). That passed our check. Against 9 measured levels in insulators, which are less surely assigned, HSE06 gave a value for 7, and was 0.54 eV off on average (8% of the insulator's calculated gap), mostly too low. That missed our marks, but beat predicting no change between like cases. Against 36 measured valence offsets at insulators, HSE06 was 0.73 eV off on average (36% of their size), mostly too low. That missed our marks, but beat predicting no change between like cases. HSE06's isotropic hyperfine couplings were a median of 22% from 9 measured ones. That missed our marks, but beat predicting no change between like cases."], "members": [{"member": "2 H", "note": "In HSE06 these two charges are never the lowest together. In HSE06's charge +4 the passivant has left the vacancy's neighbours, and bonds only to O143 and O77. That charge's energies and levels are those of the open vacancy with the passivant beside it. In HSE06's charge +3 the passivant has left the vacancy's neighbours, and bonds only to O112 and O77. That charge's energies and levels are those of the open vacancy with the passivant beside it. In HSE06's charge +2 the passivant has left the vacancy's neighbours, and bonds only to O112 and O77. That charge's energies and levels are those of the open vacancy with the passivant beside it. Bare: In charge 0 the atoms ended in different forms in HSE06 and r²SCAN, so part of their difference is one of structure. With the passivant: In charge +2 the atoms ended in different forms in HSE06 and r²SCAN, so part of their difference is one of structure.", "HSE06": 1.5, "HISS": 2.02, "TASK": 0.78}, {"member": "N", "note": "In HSE06 these two charges are never the lowest together. In HSE06's charge +5 the passivant has left the vacancy's neighbours, and bonds only to O203 and O114. The vacancy has itself moved or spread, so that charge's energies and levels include a rearrangement, which the bare defect's may lack. Bare: In charge 0 the atoms ended in different forms in HSE06 and r²SCAN, so part of their difference is one of structure. With the passivant: In HSE06 these atoms have left their sites in the clean stack, by up to 3.2 Å: in charge +5, +4, +3, +2 and +1, Al185 and O203. The energies and levels of such a charge include that rearrangement. ", "HSE06": 0.66, "HISS": 1.07, "TASK": 0.19, "r²SCAN": -0.12}], "agreement": {"margin": 0.05, "HISS against HSE06": {"on_each_member's_sign": {"agree": 2, "disagree": 0}, "on_each_pair's_order": {"agree": 1, "disagree": 0}, "mean_difference": 0.465, "mean_absolute_difference_as_percent_of_the_mean_size": 43.1, "mean_absolute_difference_in_changes_between_members_as_percent_of_their_mean_size": 13.1}, "TASK against HSE06": {"on_each_member's_sign": {"agree": 2, "disagree": 0}, "on_each_pair's_order": {"agree": 1, "disagree": 0}, "mean_difference": -0.595, "mean_absolute_difference_as_percent_of_the_mean_size": 55.1, "mean_absolute_difference_in_changes_between_members_as_percent_of_their_mean_size": 29.8}}}, {"quantity": "the level +2/+1 with the passivant, in eV over the valence edge of amorphous InGaZn₄O₇", "methods_and_checks": ["Plane-wave PAW DFT, with waves that fade out about a cutoff of 510 eV and end at 561, the one k-point (¼, ¼, ¼) and 0.01 eV of Gaussian smearing. The meta-GGA r²SCAN and the screened hybrid HSE06 each relaxed all the atoms, at a fixed lattice. The learned potential PET-MAD proposed the forms. Each defect is in its lowest held charge, and a group such as OH is whole unless a note says otherwise. A layer's band edges are calculated apart, in the same functional on a k-mesh, and lined up by the potential at its inner atoms. They are the bulk material's, and lack a thin layer's confinement, though a monolayer's are those of the lone sheet. A crystal's have r²SCAN's shift from spin–orbit coupling, which nothing else has, and a glass's lie in the tails of its bands. Against 10 measured activation energies of H₂'s reaction with dangling bonds and of the H's loss, with zero-point terms, HSE06 was 0.35 eV off on average (16% of their size). That missed our marks, but beat predicting no change between like cases. The others' mean misses were: HISS 0.36 eV (17%), r²SCAN 0.39 eV (18%). At the Si and Ge of a channel, its barriers counted from H₂ in the gas were on average 0.33 eV too low (21%), and its energies to free an H atom 0.48 eV too high (18%). Some of the measured barriers count from H₂ dissolved in the oxide, which could move that first error by 0.1 eV (6%) either way. Those are all in Si, SiGe, SiC or SiO₂, and no other material's, passivant's or step's energy was checked. r²SCAN's anharmonic X–H stretches were on average 2.6% from 12 measured ones, some of them on free surfaces. That failed our check, as it did no better between like cases than predicting no change. Against 10 measured levels of dangling bonds at Si and SiC under SiO₂, HSE06 was 0.58 eV off on average (28% of the gap). That failed our check, as it did no better between like cases than predicting no change. On Si its +1/0 levels were on average 0.31 eV too low (28%), and its 0/−1 levels 0.13 eV too high (12%). On SiC those of a C adatom over a second-layer C, which may not be the measured centre, were 2.01 eV too high (62%). Against 46 measured levels of main-group defects in bulk crystals, placed in the middle of such stacks' channels, HSE06 gave a value for 43, and was 0.13 eV off on average (7% of the gap). That missed our marks, but beat predicting no change between like cases. Against 24 measured levels of transition metals placed likewise, HSE06 was 0.18 eV off on average (13% of the gap). That passed our check. Against 9 measured levels in insulators, which are less surely assigned, HSE06 gave a value for 7, and was 0.54 eV off on average (8% of the insulator's calculated gap), mostly too low. That missed our marks, but beat predicting no change between like cases. Against 36 measured valence offsets at insulators, HSE06 was 0.73 eV off on average (36% of their size), mostly too low. That missed our marks, but beat predicting no change between like cases. HSE06's isotropic hyperfine couplings were a median of 22% from 9 measured ones. That missed our marks, but beat predicting no change between like cases."], "members": [{"member": "2 H", "note": "In HSE06 these two charges are never the lowest together. In HSE06's charge +4 the passivant has left the vacancy's neighbours, and bonds only to O143 and O77. That charge's energies and levels are those of the open vacancy with the passivant beside it. In HSE06's charge +3 the passivant has left the vacancy's neighbours, and bonds only to O112 and O77. That charge's energies and levels are those of the open vacancy with the passivant beside it. In HSE06's charge +2 the passivant has left the vacancy's neighbours, and bonds only to O112 and O77. That charge's energies and levels are those of the open vacancy with the passivant beside it. Bare: In charge 0 the atoms ended in different forms in HSE06 and r²SCAN, so part of their difference is one of structure. With the passivant: In charge +2 the atoms ended in different forms in HSE06 and r²SCAN, so part of their difference is one of structure.", "HSE06": 5.02, "HISS": 5.57, "TASK": 3.65, "r²SCAN": 3.74}, {"member": "N", "note": "In HSE06 these two charges are never the lowest together. In HSE06's charge +5 the passivant has left the vacancy's neighbours, and bonds only to O203 and O114. The vacancy has itself moved or spread, so that charge's energies and levels include a rearrangement, which the bare defect's may lack. Bare: In charge 0 the atoms ended in different forms in HSE06 and r²SCAN, so part of their difference is one of structure. With the passivant: In HSE06 these atoms have left their sites in the clean stack, by up to 3.2 Å: in charge +5, +4, +3, +2 and +1, Al185 and O203. The energies and levels of such a charge include that rearrangement. ", "HSE06": 1.34, "HISS": 1.86, "TASK": 0.64}]}, {"quantity": "the level +2/0 with the passivant, in eV over the valence edge of amorphous InGaZn₄O₇", "methods_and_checks": ["Plane-wave PAW DFT, with waves that fade out about a cutoff of 510 eV and end at 561, the one k-point (¼, ¼, ¼) and 0.01 eV of Gaussian smearing. The meta-GGA r²SCAN and the screened hybrid HSE06 each relaxed all the atoms, at a fixed lattice. The learned potential PET-MAD proposed the forms. Each defect is in its lowest held charge, and a group such as OH is whole unless a note says otherwise. A layer's band edges are calculated apart, in the same functional on a k-mesh, and lined up by the potential at its inner atoms. They are the bulk material's, and lack a thin layer's confinement, though a monolayer's are those of the lone sheet. A crystal's have r²SCAN's shift from spin–orbit coupling, which nothing else has, and a glass's lie in the tails of its bands. Against 10 measured activation energies of H₂'s reaction with dangling bonds and of the H's loss, with zero-point terms, HSE06 was 0.35 eV off on average (16% of their size). That missed our marks, but beat predicting no change between like cases. The others' mean misses were: HISS 0.36 eV (17%), r²SCAN 0.39 eV (18%). At the Si and Ge of a channel, its barriers counted from H₂ in the gas were on average 0.33 eV too low (21%), and its energies to free an H atom 0.48 eV too high (18%). Some of the measured barriers count from H₂ dissolved in the oxide, which could move that first error by 0.1 eV (6%) either way. Those are all in Si, SiGe, SiC or SiO₂, and no other material's, passivant's or step's energy was checked. r²SCAN's anharmonic X–H stretches were on average 2.6% from 12 measured ones, some of them on free surfaces. That failed our check, as it did no better between like cases than predicting no change. Against 10 measured levels of dangling bonds at Si and SiC under SiO₂, HSE06 was 0.58 eV off on average (28% of the gap). That failed our check, as it did no better between like cases than predicting no change. On Si its +1/0 levels were on average 0.31 eV too low (28%), and its 0/−1 levels 0.13 eV too high (12%). On SiC those of a C adatom over a second-layer C, which may not be the measured centre, were 2.01 eV too high (62%). Against 46 measured levels of main-group defects in bulk crystals, placed in the middle of such stacks' channels, HSE06 gave a value for 43, and was 0.13 eV off on average (7% of the gap). That missed our marks, but beat predicting no change between like cases. Against 24 measured levels of transition metals placed likewise, HSE06 was 0.18 eV off on average (13% of the gap). That passed our check. Against 9 measured levels in insulators, which are less surely assigned, HSE06 gave a value for 7, and was 0.54 eV off on average (8% of the insulator's calculated gap), mostly too low. That missed our marks, but beat predicting no change between like cases. Against 36 measured valence offsets at insulators, HSE06 was 0.73 eV off on average (36% of their size), mostly too low. That missed our marks, but beat predicting no change between like cases. HSE06's isotropic hyperfine couplings were a median of 22% from 9 measured ones. That missed our marks, but beat predicting no change between like cases."], "members": [{"member": "2 H", "note": "In HSE06's charge +4 the passivant has left the vacancy's neighbours, and bonds only to O143 and O77. That charge's energies and levels are those of the open vacancy with the passivant beside it. In HSE06's charge +3 the passivant has left the vacancy's neighbours, and bonds only to O112 and O77. That charge's energies and levels are those of the open vacancy with the passivant beside it. In HSE06's charge +2 the passivant has left the vacancy's neighbours, and bonds only to O112 and O77. That charge's energies and levels are those of the open vacancy with the passivant beside it. Bare: In charge 0 the atoms ended in different forms in HSE06 and r²SCAN, so part of their difference is one of structure. With the passivant: In charge +2 the atoms ended in different forms in HSE06 and r²SCAN, so part of their difference is one of structure.", "HSE06": 3.02, "HISS": 3.48, "TASK": 1.92, "r²SCAN": 2.0}, {"member": "N", "note": "In HSE06's charge +5 the passivant has left the vacancy's neighbours, and bonds only to O203 and O114. The vacancy has itself moved or spread, so that charge's energies and levels include a rearrangement, which the bare defect's may lack. Bare: In charge 0 the atoms ended in different forms in HSE06 and r²SCAN, so part of their difference is one of structure. With the passivant: In HSE06 these atoms have left their sites in the clean stack, by up to 3.2 Å: in charge +5, +4, +3, +2 and +1, Al185 and O203. The energies and levels of such a charge include that rearrangement. ", "HSE06": 1.26, "HISS": 1.73, "TASK": 0.13, "r²SCAN": 0.23}], "agreement": {"margin": 0.05, "HISS against HSE06": {"on_each_member's_sign": {"agree": 2, "disagree": 0}, "on_each_pair's_order": {"agree": 1, "disagree": 0}, "mean_difference": 0.465, "mean_absolute_difference_as_percent_of_the_mean_size": 21.7, "mean_absolute_difference_in_changes_between_members_as_percent_of_their_mean_size": 0.6}, "TASK against HSE06": {"on_each_member's_sign": {"agree": 2, "disagree": 0}, "on_each_pair's_order": {"agree": 1, "disagree": 0}, "mean_difference": -1.11, "mean_absolute_difference_as_percent_of_the_mean_size": 52.1, "mean_absolute_difference_in_changes_between_members_as_percent_of_their_mean_size": 1.7}, "r²SCAN against HSE06": {"on_each_member's_sign": {"agree": 2, "disagree": 0}, "on_each_pair's_order": {"agree": 1, "disagree": 0}, "mean_difference": -1.02, "mean_absolute_difference_as_percent_of_the_mean_size": 47.9, "mean_absolute_difference_in_changes_between_members_as_percent_of_their_mean_size": 0.6}}}, {"quantity": "the level +1/0 with the passivant, in eV over the valence edge of amorphous InGaZn₄O₇", "methods_and_checks": ["Plane-wave PAW DFT, with waves that fade out about a cutoff of 510 eV and end at 561, the one k-point (¼, ¼, ¼) and 0.01 eV of Gaussian smearing. The meta-GGA r²SCAN and the screened hybrid HSE06 each relaxed all the atoms, at a fixed lattice. The learned potential PET-MAD proposed the forms. Each defect is in its lowest held charge, and a group such as OH is whole unless a note says otherwise. A layer's band edges are calculated apart, in the same functional on a k-mesh, and lined up by the potential at its inner atoms. They are the bulk material's, and lack a thin layer's confinement, though a monolayer's are those of the lone sheet. A crystal's have r²SCAN's shift from spin–orbit coupling, which nothing else has, and a glass's lie in the tails of its bands. Against 10 measured activation energies of H₂'s reaction with dangling bonds and of the H's loss, with zero-point terms, HSE06 was 0.35 eV off on average (16% of their size). That missed our marks, but beat predicting no change between like cases. The others' mean misses were: HISS 0.36 eV (17%), r²SCAN 0.39 eV (18%). At the Si and Ge of a channel, its barriers counted from H₂ in the gas were on average 0.33 eV too low (21%), and its energies to free an H atom 0.48 eV too high (18%). Some of the measured barriers count from H₂ dissolved in the oxide, which could move that first error by 0.1 eV (6%) either way. Those are all in Si, SiGe, SiC or SiO₂, and no other material's, passivant's or step's energy was checked. r²SCAN's anharmonic X–H stretches were on average 2.6% from 12 measured ones, some of them on free surfaces. That failed our check, as it did no better between like cases than predicting no change. Against 10 measured levels of dangling bonds at Si and SiC under SiO₂, HSE06 was 0.58 eV off on average (28% of the gap). That failed our check, as it did no better between like cases than predicting no change. On Si its +1/0 levels were on average 0.31 eV too low (28%), and its 0/−1 levels 0.13 eV too high (12%). On SiC those of a C adatom over a second-layer C, which may not be the measured centre, were 2.01 eV too high (62%). Against 46 measured levels of main-group defects in bulk crystals, placed in the middle of such stacks' channels, HSE06 gave a value for 43, and was 0.13 eV off on average (7% of the gap). That missed our marks, but beat predicting no change between like cases. Against 24 measured levels of transition metals placed likewise, HSE06 was 0.18 eV off on average (13% of the gap). That passed our check. Against 9 measured levels in insulators, which are less surely assigned, HSE06 gave a value for 7, and was 0.54 eV off on average (8% of the insulator's calculated gap), mostly too low. That missed our marks, but beat predicting no change between like cases. Against 36 measured valence offsets at insulators, HSE06 was 0.73 eV off on average (36% of their size), mostly too low. That missed our marks, but beat predicting no change between like cases. HSE06's isotropic hyperfine couplings were a median of 22% from 9 measured ones. That missed our marks, but beat predicting no change between like cases."], "members": [{"member": "2 H", "note": "In HSE06 these two charges are never the lowest together. In HSE06's charge +4 the passivant has left the vacancy's neighbours, and bonds only to O143 and O77. That charge's energies and levels are those of the open vacancy with the passivant beside it. In HSE06's charge +3 the passivant has left the vacancy's neighbours, and bonds only to O112 and O77. That charge's energies and levels are those of the open vacancy with the passivant beside it. In HSE06's charge +2 the passivant has left the vacancy's neighbours, and bonds only to O112 and O77. That charge's energies and levels are those of the open vacancy with the passivant beside it. Bare: In charge 0 the atoms ended in different forms in HSE06 and r²SCAN, so part of their difference is one of structure. With the passivant: In charge +2 the atoms ended in different forms in HSE06 and r²SCAN, so part of their difference is one of structure.", "HSE06": 1.03, "HISS": 1.39, "TASK": 0.2, "r²SCAN": 0.25}, {"member": "N", "note": "In HSE06 these two charges are never the lowest together. In HSE06's charge +5 the passivant has left the vacancy's neighbours, and bonds only to O203 and O114. The vacancy has itself moved or spread, so that charge's energies and levels include a rearrangement, which the bare defect's may lack. Bare: In charge 0 the atoms ended in different forms in HSE06 and r²SCAN, so part of their difference is one of structure. With the passivant: In HSE06 these atoms have left their sites in the clean stack, by up to 3.2 Å: in charge +5, +4, +3, +2 and +1, Al185 and O203. The energies and levels of such a charge include that rearrangement. ", "HSE06": 1.17, "HISS": 1.6, "TASK": -0.39, "r²SCAN": -0.04}], "agreement": {"margin": 0.05, "HISS against HSE06": {"on_each_member's_sign": {"agree": 2, "disagree": 0}, "on_each_pair's_order": {"agree": 1, "disagree": 0}, "mean_difference": 0.395, "mean_absolute_difference_as_percent_of_the_mean_size": 35.9, "mean_absolute_difference_in_changes_between_members_as_percent_of_their_mean_size": 50.0}, "TASK against HSE06": {"on_each_member's_sign": {"agree": 1, "disagree": 1}, "on_each_pair's_order": {"agree": 0, "disagree": 1}, "mean_difference": -1.2, "mean_absolute_difference_as_percent_of_the_mean_size": 108.6, "mean_absolute_difference_in_changes_between_members_as_percent_of_their_mean_size": 521.4}, "r²SCAN against HSE06": {"on_each_member's_sign": {"agree": 1, "disagree": 0, "too_close_to_tell": 1}, "on_each_pair's_order": {"agree": 0, "disagree": 1}, "mean_difference": -0.995, "mean_absolute_difference_as_percent_of_the_mean_size": 90.5, "mean_absolute_difference_in_changes_between_members_as_percent_of_their_mean_size": 307.1}}}]}